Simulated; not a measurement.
{"formula": "La2NiGe2", "space_group": "C2/m", "property": "optical response and colour of a metal", "method": {"name": "r²SCAN", "program": "dft", "known_error": "In our tests on 21 metals, its reflectance near 633 nm missed the measured one by 4 percentage points in the median, but by 19 to 28 in copper, TiN and AuAl₂, and in an earlier test by 38 in VN."}, "notes": ["The spectrum is that of independent particles, without local fields or spin–orbit coupling. The free electrons' damping isn't calculated, but taken as 0.1 eV. The transitions between bands are smeared by 0.1 eV, and their lifetimes, which would smooth peaks and dips, are left out.", "A reflectance is a flat surface's at normal incidence, and the colour is that of its mirror reflection in daylight. They and ε are means over polarisations. The film is free-standing and has that mean ε, and the sunlight is AM1.5G. The sphere is far smaller than the wavelength, and a value for a range is a mean over photon energy.", "r²SCAN misplaces the f levels of La, so the transitions from or to them are unreliable.", "The lowest plasmon is taken as the first energy at which ε₁ rises through zero with an ε₂ under 2, or under 5 if that zero is sharp. The strongest peak of energy loss can lie far higher. Over 8 eV ε₁ often grazes zero, so the plasmon can be many eV wide, and another zero could have counted. Its energy hasn't been tested against measurement."], "values": {"unscreened_plasma_energy_of_free_electrons_eV": 1.52, "least_unscreened_plasma_energy_over_polarisations_eV": 1.07, "polarisation_of_plasmon_and_onset": "in the direction in which the crystal conducts best", "lowest_plasmon_eV": 13.66, "interband_onset_eV": null, "reflectance_percent": {"450 nm": 43, "550 nm": 45, "633 nm": 45, "650 nm": 46}, "permittivity_at_633_nm": {"ε1": 4.7, "ε2": 15}, "interband_ε2": {"0.5 eV": 47, "0.75 eV": 28, "1 eV": 23, "1.25 eV": 21, "1.5 eV": 19, "2 eV": 15, "3 eV": 14, "5 eV": 8.9}, "colour_CIELAB": {"L*": 72, "a*": 0, "b*": 2, "C*": 2}, "sunlight_absorbed_by_an_opaque_piece_percent": 52, "daylight_through_a_10_nm_film_percent": 30, "width_of_hyperbolic_range_eV": 0.0, "absorption_of_a_small_sphere_in_water_um2_per_um3": {"400 to 700 nm": 14, "700 to 1350 nm": 5.6}, "mean_interband_ε2_from_800_to_2500_nm": 26}, "structure": {"cell": {"a": 11.19, "b": 4.272, "c": 11.079, "beta": 117.86}, "sites": [["La", "4i", 0.103, 0, 0.3968], ["La", "4i", 0.2924, 0, 0.8589], ["Ni", "4i", 0.4532, 0, 0.1948], ["Ge", "4i", 0.0425, 0, 0.9112], ["Ge", "4i", 0.3901, 0, 0.3813]], "relaxed_in": "r²SCAN", "starting_structure": "a calculated one from the Alexandria database"}, "ground_state": {"method": "r²SCAN", "program": "dft", "energy_above_hull_meV_per_atom": 23, "magnetic_order": "none"}, "notes_on_the_results": {"notes": ["The free electrons' plasma energy is 1.52 eV (1.8 along b, 1.6 at 8° from c and 1.1 nearly perpendicular to the bc plane). The plasmon is given for light polarised in the direction in which the crystal conducts best. That polarisation's ε₁ first rises through zero at 0.56 eV, but with an ε₂ of 28 that is too damped to count as a plasmon. The lowest zero that is sharp, or has little loss, is the plasmon at 13.66 eV.", "For light polarised in the direction in which the crystal conducts best, the ε₂ of the transitions between bands is already over 1 at 0.3 eV, the lowest energy that is looked at, so no onset is given. A clear window, in which it stays under 1 just above the plasmon, is looked for only where the plasmon lies under 5 eV.", "At 633 nm, depending on the polarisation, the reflectance runs from 43 to 47%, a contrast of 4 points.", "The absorption of a small sphere of it in water has no strong, clear peak between 0.5 and 5 eV, but rises to 57 μm² per μm³ by 5 eV. The sphere's plasmon needs ε₁ near −3.5 and a small ε₂.", "From 4.02 eV to 4.78 eV, ε₁ is negative for one polarisation and positive for another, and that is the widest of several such stretches. But to count as hyperbolic it has to be larger in size than ε₂ in both, and no such range is 0.05 eV wide. Within that stretch it comes nearest at 4.36 eV, where ε is −0.80 + 13i at 46° from a and 0.85 + 12i at 18° from c."]}, "run_times": {"this_property": ["r²SCAN single point with independent-particle optics (10 atoms, 288 k-points, 144-point k-mesh for the optics, 193 bands, k·p interpolation between the k-points): 2.2 min on 16 vCPUs (Intel Xeon)."]}}